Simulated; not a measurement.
{"formula": "Th2SbN2", "space_group": "I4/mmm", "property": "phonon-limited electrical resistivity", "method": {"name": "An attempt at harmonic phonons and their coupling to the electrons by linear response in r²SCAN, without spin–orbit coupling, and then at the Boltzmann equation, whose result our own script scales to the converged plasma energy", "program": "dft", "known_error": "In our tests, several metals that have been made had an imaginary phonon in PBEsol, and of the 48 that didn't, three had one in r²SCAN."}, "notes": ["The DFT code relaxed the crystal again in r²SCAN, where its volume is the same. Linear response gave its harmonic phonons and their coupling to the electrons, on a mesh that stands for a supercell 11 Å wide. The electrons' smearing of 0.4 eV, with which the phonons were calculated, can hide a weak charge-density wave. For the sums over the Fermi surface, the phonons and their coupling were interpolated onto a much denser mesh.", "Spin–orbit coupling is left out, which may matter with Th."], "caution": "Some of these results are doubtful; see the notes after them.", "values": {"resistivity_300K_microohm_cm": null}, "structure": {"cell": {"a": 4.051, "c": 13.897}, "sites": [["Th", "4e", 0, 0, 0.3333], ["Sb", "2a", 0, 0, 0], ["N", "4d", 0, 0.5, 0.25]], "relaxed_in": "r²SCAN", "starting_structure": "a measured one from the Crystallography Open Database"}, "ground_state": {"method": "r²SCAN", "program": "dft", "energy_above_hull_meV_per_atom": 0, "magnetic_order": "none"}, "notes_on_the_results": {"notes": ["No value is given. In r²SCAN it has an imaginary harmonic phonon, of 3.5i meV at q = (0.2, 0.2, 0) in the reciprocal axes of the cell that is given. The crystal may distort, or be held by its atoms' own motion, or the functional may be wrong. A mode this small can also come from too few k-points. In that phonon, Sb has 92% of the atoms' mean square displacement. That displacement is 100% in the plane of a and b. Of the mean square motion between Sb and its nearest neighbours (N, Th and Sb), 30% is along the bonds and the rest across them. There were 2 runs, in which the phonons' mesh, the k-points and the Fermi surface's mesh stood for supercells of the following widths. At 11, 33 and 88 Å, some phonons came out imaginary between the calculated wavevectors, and λ was 0.76. At 14, 28 and 111 Å, a calculated phonon was imaginary, at 3.5i meV. The last run that gave numbers is the one at 11, 33 and 88 Å.", "The run's numbers follow all the same. They may be far off.", "By the Boltzmann equation, phonons give a perfect crystal 84.8 μΩ cm at 300 K, as the inverse of its mean conductivity. It is 56.8 in the plane of a and b, and 5751 along c.", "Carriers, in r²SCAN: a plasma energy of 3.88 eV, 0.18 states per eV per atom at the Fermi level, and a root mean square speed of 0.86 × 10⁶ m/s. The plasma energy is a root mean square over directions. It is 4.75 in the plane of a and b, and 0.373 along c.", "Scattering: λ = 0.76, and λ_tr = 1.15 with each collision counted by how much it turns the current. Half of λ_tr comes from phonons under 4.6 meV. The lifetime, by Drude's formula, is 3.83 fs.", "In μΩ cm, the resistivity is 1207 λ_tr over the square of the plasma energy in eV, times 0.99 for how fully 300 K excites the phonons, and times 0.93 for the rest: the current favours the states that scatter least, and the bands change within kT of the Fermi level. With only the temperature and the phonons' excitation changed, as in Ziman's formula, it rises by 0.337% per K at 300 K, and falls to 20.6 μΩ cm at 77 K, where that formula errs high. Half of the resistivity at 77 K comes from phonons under 4.5 meV.", "The mean free path, weighted by the current, is 4.05 nm. A square wire 8 nm wide along a, the best of three directions at right angles, would have 61.1 μΩ cm, if its walls scatter every electron diffusely. Wires in other directions may differ: in our two tests on cubic metals, they gave up to 7% more in NiAl, and about twice as much in ReO₃.", "By Drude's formula, the resistivity is scaled from the plasma energy on the Fermi surface's mesh to the converged one. The mean free path isn't scaled, and its change with the mesh isn't given. With an eighth of the points on the mesh for the Fermi surface, the resistivity comes out 14% lower, and changes by up to 17% along single directions, and the wire's differs by 12%. That is usually mostly the coarser mesh's own error, and no error bar. The full mesh's density of states is within 3% of the converged one. These numbers are from the run at 11, 33 and 88 Å. The phonons were calculated directly at none of the wavevectors that would double the primitive cell, so an instability there could be missed. The usual correction of the interpolated phonons, from a finer mesh of k-points, couldn't be had, so they are interpolated plainly, which can put λ a fifth or more off."]}, "run_times": {"this_property": ["r²SCAN single point, 2 runs (5 atoms): 8 s (72 k-points) and 17 s (800 k-points) on 4 vCPUs (Intel Xeon).", "r²SCAN relaxation (5 atoms, 400 k-points, 3 steps): 17 s on 4 vCPUs (Intel Xeon).", "r²SCAN DFPT electron–phonon coupling with its ground state, Boltzmann resistivity and Eliashberg equations (5 atoms, 243 k-points, 9-point q-mesh, 4,608-point fine k- and q-mesh): 10 min on 16 vCPUs (AMD EPYC).", "r²SCAN DFPT electron–phonon coupling with its ground state, Boltzmann resistivity and Eliashberg equations, stopped early after an imaginary phonon (5 atoms, 200 k-points, 25-point q-mesh): 3.6 min on 16 vCPUs (AMD EPYC).", "Together these used 3.8 vCPU-hours."]}}